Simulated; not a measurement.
{"formula": "LaCuGe", "space_group": "P6_3/mmc", "property": "relaxed structure and formation energy", "method": {"name": "r²SCAN", "program": "dft", "known_error": "On alloys and other crystals with few anions or none in our tests, it missed measured formation enthalpies by 0.05 eV per atom and volumes by 1.5% on average. Its competing phases and elements may have used any of our builds. Put on one zero, their energies agreed within 0.13 meV per atom in nine of ten, but about one magnetic run in fifty ended in another state."}, "notes": ["The hull is built from a list of measured and predicted phases of these elements, in the same method. Most of those were relaxed by a learned potential and then loosely by DFT, which in a few left the potential's cell as it was.", "In our tests the cohesive energies of 22 transition metals missed by 0.4 eV per atom on average, and a compound carries its elements' errors in proportion.", "The states at the Fermi level are averaged over about 0.1 eV.", "The formation energy is relative to double hcp La, fcc Cu and diamond Ge."], "caution": "Some of these results are doubtful; see the notes after them.", "structure": {"cell": {"a": 4.309, "c": 8.22}, "sites": [["La", "2a", 0, 0, 0], ["Cu", "2c", "1/3", "2/3", 0.25], ["Ge", "2d", "1/3", "2/3", 0.75]], "relaxed_in": "r²SCAN", "before_relaxation": {"source": "a guess, made by putting other elements into a known structure and scaling its cell", "space_group": "P6_3mc", "cell": {"a": 4.313, "c": 7.889}, "sites": [["La", "2a", 0, 0, 0], ["Cu", "2b", "1/3", "2/3", 0.2404], ["Ge", "2b", "1/3", "2/3", 0.7677]]}}, "values": {"formation_energy_eV_per_atom": -0.743, "energy_above_hull_meV_per_atom": 0, "cohesive_energy_eV_per_atom": 4.65, "band_gap_eV": 0.0, "states_at_fermi_level_per_eV_per_atom": 0.19, "unenhanced_sommerfeld_coefficient_mJ_per_K2_per_mol_of_atoms": 0.44, "density_g_per_cm3": 6.91, "volume_Å3_per_atom": 22.03, "magnetic_order": "none", "dimensions_of_bonding": 3, "is_polar": false, "nearest_neighbours_Å": {"Cu–Ge": 2.49, "La–Cu": 3.23}, "neighbours": {"La": "6 Cu at 3.23 Å and 6 Ge at 3.23 Å", "Cu": "3 Ge at 2.49 Å and 6 La at 3.23 Å", "Ge": "3 Cu at 2.49 Å and 6 La at 3.23 Å"}, "lowest_mixture_of_other_formulas": [{"formula": "La3Cu4Ge4", "space_group": "Immm", "share_of_atoms": 0.57, "formation_energy_eV_per_atom": -0.681, "structure_is_from": "OQMD"}, {"formula": "La4Ge3", "space_group": "I-43d", "share_of_atoms": 0.294, "formation_energy_eV_per_atom": -0.974, "structure_is_by_analogy": true}, {"formula": "LaCu13", "space_group": "Fm-3c", "share_of_atoms": 0.136, "formation_energy_eV_per_atom": -0.077, "structure_is_from": "the Materials Project"}], "energy_above_that_mixture_meV_per_atom": -58}, "notes_on_the_results": {"notes": ["DFT reaches this structure both by itself and after a learned potential has taken the relaxation's first steps. No distortion of lower symmetry was looked for, except any that an order of spins or orbitals brings, so the crystal may be unstable against one.", "The crystal's relaxation began in space group P6_3mc with 6 atoms in the primitive cell, and ended within 0.03 Å of the higher symmetry of space group P6_3/mmc.", "Learned potentials relaxed some other structures of this formula and put them higher, and DFT didn't calculate them, so one may still be lower. The nearest is in space group P-6m2, and is estimated to lie about 25 meV per atom higher.", "The relaxed crystal is itself among the listed phases, one built by analogy with a form of CeCuGe.", "No lower state came from starting with parallel spins.", "Its electrons could fill whole bands, but these overlap the next by at least 0.72 eV."]}, "run_times": {"relaxation_and_ground_state": ["The learned potential PET-MAD, first guess at the structure, which DFT may not use (6 atoms): 15 s on 4 vCPUs (AMD EPYC).", "r²SCAN single point, 6 runs (6 atoms): from 9 s (320 k-points, light settings) to 19 s (81 k-points, spin-polarised) on 4 vCPUs (Intel Xeon), summing to 85 s.", "r²SCAN relaxation, 2 runs (6 atoms): 26 s (196 k-points, 5 steps) and 43 s (405 k-points, 6 steps) on 4 vCPUs (Intel Xeon).", "r²SCAN relaxation (6 atoms, 864 k-points, 4 steps): 14 s on 16 vCPUs (Intel Xeon).", "r²SCAN single point with band energies (6 atoms, 405 k-points, bands at 147 k-points): 18 s on 4 vCPUs (Intel Xeon).", "Together these used 16 vCPU-minutes."]}}